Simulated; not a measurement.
{"formula": "NbCr2B2", "space_group": "I4/mmm", "property": "relaxed structure and formation energy", "method": {"name": "r²SCAN", "program": "dft", "known_error": "On alloys and other crystals with few anions or none in our tests, it missed measured formation enthalpies by 0.05 eV per atom and volumes by 1.5% on average. Its competing phases and elements may have used any of our builds. Put on one zero, their energies agreed within 0.13 meV per atom in nine of ten, but about one magnetic run in fifty ended in another state."}, "notes": ["A learned potential took the relaxation's first steps, and DFT finished it. No distortion of lower symmetry was looked for, except any that an order of spins or orbitals brings, so the crystal may be unstable against one.", "The hull is built from a list of measured and predicted phases of these elements, in the same method. Most of those were relaxed by a learned potential and then loosely by DFT, which in a few left the potential's cell as it was.", "In our tests the cohesive energies of 22 transition metals missed by 0.4 eV per atom on average, and a compound carries its elements' errors in proportion.", "The states at the Fermi level are averaged over about 0.1 eV.", "The formation energy is relative to bcc Nb, antiferromagnetic bcc Cr and α-rhombohedral B.", "Our list of phases has no other structure of this formula, so none was compared.", "r²SCAN puts the magnetic metals Cr, Fe and Co too low in energy beside many of their compounds, so one that has been made can seem unstable, most of all where that element is among its competing phases. In our tests, the formation energies of CoSb, Co₂P, Zr₂Co, HfCo₂, FeGe, FeSi and Cr₃Si lay about 0.1 to 0.2 eV per atom above measured ones, but those of Pt's alloys with Cr or Fe (CrPt₃, FePt, FePt₃ and Fe₃Pt) lay about as far below."], "caution": "Some of these results are doubtful; see the notes after them.", "values": {"formation_energy_eV_per_atom": -0.388, "energy_above_hull_meV_per_atom": 133, "cohesive_energy_eV_per_atom": 5.55, "band_gap_eV": 0.0, "states_at_fermi_level_per_eV_per_atom": 0.43, "unenhanced_sommerfeld_coefficient_mJ_per_K2_per_mol_of_atoms": 1.02, "density_g_per_cm3": 7.1, "volume_Å3_per_atom": 10.22, "magnetic_order": "none", "dimensions_of_bonding": 3, "is_polar": false, "nearest_neighbours_Å": {"B–B": 1.74, "Cr–B": 2.22, "Nb–B": 2.48}, "neighbours": {"Nb": "8 B at 2.48 Å, 8 Cr at 2.88 Å and 4 Nb at 3.28 Å", "Cr": "4 B at 2.22 Å, 4 Cr at 2.32 Å and 4 Nb at 2.88 Å [CrB₄ tetrahedron, angles 95 to 117°]", "B": "1 B at 1.74 Å, 4 Cr at 2.22 Å and 4 Nb at 2.48 Å"}, "lowest_mixture_of_other_formulas": [{"formula": "Nb2Cr3B4", "space_group": "P2_1/c", "share_of_atoms": 0.9, "formation_energy_eV_per_atom": -0.579, "structure_is_by_analogy": true}, {"formula": "Cr", "share_of_atoms": 0.1}], "energy_above_that_mixture_meV_per_atom": 133}, "structure": {"cell": {"a": 3.285, "c": 9.471}, "sites": [["Nb", "2a", 0, 0, 0], ["Cr", "4d", 0, 0.5, 0.25], ["B", "4e", 0, 0, 0.4084]], "relaxed_in": "r²SCAN", "before_relaxation": {"source": "a calculated one from the Open Quantum Materials Database", "space_group": "I4/mmm", "cell": {"a": 3.295, "c": 9.507}, "sites": [["Nb", "2a", 0, 0, 0], ["Cr", "4d", 0, 0.5, 0.25], ["B", "4e", 0, 0, 0.4083]]}}, "notes_on_the_results": {"notes": ["In a separate calculation of its elastic constants at 0 K, a strain lowered the structure's energy, so it came out mechanically unstable. These values are for it undistorted.", "This is the lowest state found from 15 collinear starts. With the two compared states relaxed and with the full k-points, the best magnetic state is antiferromagnetic, with moments of up to 1.3 μB, and lies 3.2 meV per Cr higher."]}, "run_times": {"relaxation_and_ground_state": ["The learned potential PET-OMat, first guess at the structure, which DFT may not use (5 atoms): 8 s on 4 vCPUs (Intel Xeon).", "r²SCAN single point, 19 runs: from 5 s (10 atoms, 288 k-points, spin-polarised, light settings) to 31 s (5 atoms, 1,728 k-points, spin-polarised) on 4 vCPUs, summing to 4.1 min.", "r²SCAN single point, 3 runs (spin-polarised, light settings): from 12 s (10 atoms, 400 k-points) to 27 s (20 atoms, 256 k-points) on 16 vCPUs (Intel Xeon), summing to 54 s.", "r²SCAN relaxation, 2 runs (5 atoms): 21 s (800 k-points, 6 steps) and 32 s (1,728 k-points, 5 steps) on 4 vCPUs (Intel Xeon).", "r²SCAN relaxation (5 atoms, 800 k-points, spin-polarised, 8 steps): 12 s on 16 vCPUs (Intel Xeon).", "r²SCAN single point with band energies (5 atoms, 864 k-points, bands at 348 k-points): 14 s on 4 vCPUs (Intel Xeon).", "Together these used 39 vCPU-minutes."]}}